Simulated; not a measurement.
{"material": "amorphous Zn₀.₇Zr₀.₃O₁.₃ on Si", "family": "amorphous insulators on silicon, germanium and other cubic channels", "design": {"channel": "Si", "host": "Zn", "guest": "Zr", "share": 0.3, "nitrogen": 0}, "what": "one periodic stack of amorphous Zn₀.₇Zr₀.₃O₁.₃ and Si(001), with two interfaces", "formula": "Zn42Zr18O94Si88", "method": "A stack is periodic, with two abrupt interfaces on Si(001), and has no native oxide, interlayer, hydrogen or fixed charge. The insulator has just enough extra anions to take the electrons of the faces' cut bonds. The insulator was melted and quenched between the faces by the learned potential PET-MAD, with every mass set to 25 u, under restraints that keep the channel whole, its back bonds free of anions, the anions apart and the film unpolarised. Then r²SCAN relaxed it for up to about eight steps at one k-point, with the channel's inner planes held, and lined up the two sides by the potentials at their atoms. The insulator's edges are medians over 6 cells of the glass alone, which PET-MAD quenched and r²SCAN relaxed. They are from PBE0 with 1/ε∞ of exact exchange, in one snapshot of PET-MAD's zero-point and 300 K vibrations. The channel's edges are HSE06's at r²SCAN's lattice, with the valence edge raised as spin–orbit coupling raises r²SCAN's. The code is our DFT code, but for the channel's lattice and spin–orbit shift and the glass's ε∞, which are VASP's.", "check_against_measurements": {"summary": "This method failed its check, against internal photoemission from one group on 12 channels and photoemission from seven groups on silicon. Between channels, a change in the insulator's conduction edge over the channel's valence edge was 0.68 eV off (root mean square), where 0.5 was allowed and predicting no change gives 0.70. A change of insulator was 0.69 eV off for electrons, against 0.64, and 0.87 for holes, against 0.92. Without silica, both were about twice as far off as predicting no change. Against internal photoemission, the conduction edges of insulators other than silica lay 0.5 eV too low on silicon, on average, and 0.5 eV too high on germanium. Barriers for holes were 0.7 eV too high on average, and Al₂O₃'s and HfO₂'s on silicon 0.9 to 2.3 eV too high. Nine of the alloy channels weren't compared, SiGe among them. The channel's gap, which the barrier for electrons subtracts, is unchecked, as are the density, the permittivity and the bonds.", "properties": {}}, "caveats": ["The potential feels no long-range field, and it sets where the ions near the interface end up, and so the interface's dipole. Melting eight pairs again in r²SCAN moved their mean barriers by up to 0.7 eV, and the standard errors leave that out.", "A stack has a gap if r²SCAN gives it over 0.3 eV at its one k-point. The others are averaged in, and the mean is unsound if they are the majority.", "By our own rule, a cell is partly crystallised if its cations' strongest Bragg peak is over half a perfect crystal's. Glassy ones have 0.15 to 0.4 of it, and some lie between.", "The hybrid's gaps of these glasses can miss those of real films by about 2 eV either way. Silica's is 9.9 eV against a measured 8.9 (Afanas'ev and Stesmans, 2000)."], "this_stack": {"electron_barrier_ev": -0.006, "hole_barrier_ev": 3.088, "r2scan_gap_at_one_k_point_ev": 0.065}, "mean_of_all_stacks": {"electron_barrier_ev": 0.128, "hole_barrier_ev": 2.956, "percent_with_a_gap": 80.0}, "partly_crystallised": false, "strongest_bragg_peak_of_the_cations": 0.186, "mean_atom_of_the_channel_faces": {"bonds_to_insulator_anions": 2.062, "bonds_to_insulator_cations": 0.0, "bonds_along_the_face": 0.0, "share_with_under_four_bonds": 0.0}, "largest_force_left_ev_angstrom": 0.098, "quench_ps": 15.3, "structure_from_learned_potential": {"lattice_angstrom": [[10.88, 0.0, 0.0], [0.0, 10.88, 0.0], [0.0, 0.0, 32.254]], "sites_fractional": [["Si", 0.0249, 0.0281, 0.4251], ["Si", 0.2267, 0.2419, 0.4242], ["Si", 0.0286, 0.5232, 0.4316], ["Si", 0.2371, 0.7309, 0.4226], ["Si", 0.5258, 0.0266, 0.4191], ["Si", 0.7282, 0.2375, 0.4154], ["Si", 0.521, 0.5415, 0.4169], ["Si", 0.7398, 0.687, 0.4423], ["Si", 0.1195, 0.3807, 0.3827], ["Si", 0.3738, 0.1339, 0.3823], ["Si", 0.1272, 0.8794, 0.3835], ["Si", 0.3677, 0.6278, 0.3768], ["Si", 0.623, 0.3863, 0.3778], ["Si", 0.8799, 0.1269, 0.3801], ["Si", 0.6193, 0.8848, 0.3753], ["Si", 0.8785, 0.6287, 0.3878], ["Si", 0.0012, 0.2542, 0.338], ["Si", 0.2525, 0.0023, 0.3393], ["Si", 0.999, 0.7531, 0.341], ["Si", 0.2465, 0.4964, 0.3374], ["Si", 0.4984, 0.2546, 0.3377], ["Si", 0.7556, 0.0013, 0.3372], ["Si", 0.4983, 0.7523, 0.3363], ["Si", 0.7582, 0.5069, 0.339], ["Si", 0.125, 0.125, 0.2951], ["Si", 0.375, 0.375, 0.2951], ["Si", 0.125, 0.625, 0.2951], ["Si", 0.375, 0.875, 0.2951], ["Si", 0.625, 0.125, 0.2951], ["Si", 0.875, 0.375, 0.2951], ["Si", 0.625, 0.625, 0.2951], ["Si", 0.875, 0.875, 0.2951], ["Si", 0.0, 0.0, 0.253], ["Si", 0.25, 0.25, 0.253], ["Si", 0.0, 0.5, 0.253], ["Si", 0.25, 0.75, 0.253], ["Si", 0.5, 0.0, 0.253], ["Si", 0.75, 0.25, 0.253], ["Si", 0.5, 0.5, 0.253], ["Si", 0.75, 0.75, 0.253], ["Si", 0.125, 0.375, 0.2108], ["Si", 0.375, 0.125, 0.2108], ["Si", 0.125, 0.875, 0.2108], ["Si", 0.375, 0.625, 0.2108], ["Si", 0.625, 0.375, 0.2108], ["Si", 0.875, 0.125, 0.2108], ["Si", 0.625, 0.875, 0.2108], ["Si", 0.875, 0.625, 0.2108], ["Si", 0.0, 0.25, 0.1687], ["Si", 0.25, 0.0, 0.1687], ["Si", 0.0, 0.75, 0.1687], ["Si", 0.25, 0.5, 0.1687], ["Si", 0.5, 0.25, 0.1687], ["Si", 0.75, 0.0, 0.1687], ["Si", 0.5, 0.75, 0.1687], ["Si", 0.75, 0.5, 0.1687], ["Si", 0.125, 0.125, 0.1265], ["Si", 0.375, 0.375, 0.1265], ["Si", 0.125, 0.625, 0.1265], ["Si", 0.375, 0.875, 0.1265], ["Si", 0.625, 0.125, 0.1265], ["Si", 0.875, 0.375, 0.1265], ["Si", 0.625, 0.625, 0.1265], ["Si", 0.875, 0.875, 0.1265], ["Si", 0.0008, 0.997, 0.0846], ["Si", 0.2529, 0.2526, 0.0827], ["Si", 0.0022, 0.4988, 0.0824], ["Si", 0.2512, 0.7516, 0.0846], ["Si", 0.502, 0.9979, 0.0824], ["Si", 0.753, 0.2506, 0.0845], ["Si", 0.4994, 0.4995, 0.0842], ["Si", 0.7517, 0.7535, 0.0823], ["Si", 0.1335, 0.3803, 0.0383], ["Si", 0.3781, 0.1255, 0.0403], ["Si", 0.1297, 0.8775, 0.0421], ["Si", 0.374, 0.6261, 0.0425], ["Si", 0.6319, 0.38, 0.0428], ["Si", 0.8832, 0.1284, 0.0432], ["Si", 0.6297, 0.8785, 0.0369], ["Si", 0.8829, 0.6312, 0.0403], ["Si", 0.0254, 0.2327, 0.9997], ["Si", 0.2306, 0.0205, 0.9986], ["Si", 0.031, 0.736, 0.9978], ["Si", 0.2395, 0.5285, 0.9949], ["Si", 0.5272, 0.2369, 0.0022], ["Si", 0.7471, 0.0287, 0.9977], ["Si", 0.5143, 0.727, 0.9994], ["Si", 0.7338, 0.5274, 0.0009], ["Zn", 0.3022, 0.7338, 0.6358], ["Zr", 0.8714, 0.5651, 0.5293], ["O", 0.4894, 0.2808, 0.9554], ["O", 0.4909, 0.5651, 0.8871], ["O", 0.9626, 0.7292, 0.5307], ["O", 0.7847, 0.4901, 0.9554], ["Zn", 0.3919, 0.9247, 0.8163], ["O", 0.5687, 0.3558, 0.6041], ["O", 0.6448, 0.1252, 0.8357], ["Zn", 0.1122, 0.3509, 0.5072], ["O", 0.2537, 0.3103, 0.4687], ["O", 0.9789, 0.3201, 0.7554], ["O", 0.2633, 0.3936, 0.7318], ["O", 0.8058, 0.1051, 0.7531], ["O", 0.127, 0.1257, 0.9887], ["O", 0.9985, 0.2481, 0.6254], ["Zn", 0.825, 0.093, 0.8202], ["Zn", 0.826, 0.2847, 0.6446], ["O", 0.6182, 0.3101, 0.7815], ["O", 0.2111, 0.1002, 0.626], ["Zn", 0.2399, 0.5069, 0.6835], ["Zn", 0.8893, 0.1816, 0.9198], ["O", 0.8267, 0.8562, 0.7545], ["Zr", 0.8079, 0.5759, 0.9023], ["O", 0.9796, 0.8016, 0.9562], ["O", 0.8095, 0.0054, 0.9516], ["O", 0.0425, 0.8383, 0.8616], ["O", 0.7684, 0.1844, 0.5963], ["Zr", 0.1211, 0.0137, 0.8466], ["Zn", 0.4484, 0.3641, 0.7559], ["Zn", 0.1018, 0.3228, 0.715], ["O", 0.7488, 0.8177, 0.4681], ["O", 0.4315, 0.6232, 0.6028], ["Zn", 0.1746, 0.2798, 0.6145], ["Zr", 0.7998, 0.8215, 0.6542], ["O", 0.4889, 0.8277, 0.8597], ["Zn", 0.3417, 0.2135, 0.8426], ["Zn", 0.3874, 0.3898, 0.4975], ["O", 0.458, 0.7577, 0.9529], ["O", 0.6661, 0.6881, 0.6451], ["O", 0.9868, 0.0114, 0.8001], ["O", 0.7145, 0.881, 0.6016], ["O", 0.1564, 0.1932, 0.8248], ["O", 0.8676, 0.6645, 0.692], ["O", 0.4029, 0.764, 0.7777], ["O", 0.8937, 0.9964, 0.6727], ["Zn", 0.7989, 0.015, 0.5746], ["O", 0.9268, 0.6682, 0.8025], ["O", 0.528, 0.4589, 0.7019], ["O", 0.1332, 0.6313, 0.4375], ["Zr", 0.2454, 0.8063, 0.745], ["O", 0.3276, 0.5434, 0.5239], ["Zr", 0.3198, 0.9921, 0.5882], ["O", 0.2433, 0.0089, 0.5305], ["Zr", 0.6604, 0.3103, 0.8491], ["Zr", 0.9758, 0.567, 0.6376], ["Zr", 0.0955, 0.6423, 0.8414], ["O", 0.1307, 0.1302, 0.4373], ["Zr", 0.5786, 0.7415, 0.5888], ["O", 0.7689, 0.4937, 0.7474], ["Zn", 0.4884, 0.9084, 0.6753], ["Zr", 0.6419, 0.8273, 0.7596], ["O", 0.7565, 0.7527, 0.9094], ["O", 0.9629, 0.283, 0.9587], ["O", 0.6377, 0.7007, 0.8065], ["Zn", 0.828, 0.1833, 0.4996], ["Zn", 0.3328, 0.933, 0.4883], ["O", 0.2087, 0.8471, 0.6008], ["O", 0.9582, 0.4904, 0.5791], ["Zn", 0.8929, 0.8398, 0.8148], ["O", 0.2744, 0.6729, 0.861], ["Zn", 0.6169, 0.9615, 0.8553], ["Zn", 0.6601, 0.4133, 0.4889], ["O", 0.1159, 0.1255, 0.7201], ["O", 0.6222, 0.6247, 0.9904], ["O", 0.7085, 0.0679, 0.5239], ["Zr", 0.461, 0.6529, 0.8327], ["Zn", 0.0717, 0.0614, 0.5255], ["Zn", 0.6969, 0.4709, 0.5913], ["O", 0.596, 0.6933, 0.721], ["Zr", 0.6985, 0.5548, 0.693], ["O", 0.7991, 0.4682, 0.6441], ["O", 0.1584, 0.6049, 0.6141], ["O", 0.7714, 0.3846, 0.5399], ["Zn", 0.0255, 0.3181, 0.8149], ["Zn", 0.4755, 0.3926, 0.6511], ["Zr", 0.9637, 0.0031, 0.7367], ["Zn", 0.9082, 0.8447, 0.4925], ["O", 0.6026, 0.6703, 0.4231], ["O", 0.3044, 0.3958, 0.6375], ["Zn", 0.9189, 0.303, 0.5708], ["Zr", 0.9039, 0.8913, 0.9086], ["O", 0.5179, 0.7966, 0.5302], ["Zn", 0.5514, 0.1396, 0.7834], ["Zn", 0.6023, 0.1595, 0.9252], ["Zr", 0.2847, 0.5118, 0.5831], ["Zn", 0.5874, 0.8065, 0.9149], ["O", 0.5578, 0.994, 0.9141], ["O", 0.7389, 0.2581, 0.6944], ["O", 0.9813, 0.9894, 0.473], ["O", 0.7754, 0.2983, 0.4586], ["O", 0.7126, 0.6258, 0.562], ["Zn", 0.048, 0.8124, 0.5788], ["Zr", 0.7972, 0.3045, 0.7544], ["Zn", 0.0005, 0.0692, 0.627], ["O", 0.486, 0.98, 0.4654], ["Zn", 0.4273, 0.6682, 0.4992], ["O", 0.8443, 0.275, 0.8206], ["Zn", 0.3481, 0.6518, 0.917], ["O", 0.7601, 0.5748, 0.4757], ["Zr", 0.5991, 0.2145, 0.5631], ["O", 0.9771, 0.5966, 0.8875], ["O", 0.4977, 0.5081, 0.4659], ["Zn", 0.4404, 0.6125, 0.7331], ["O", 0.7325, 0.4904, 0.853], ["O", 0.9789, 0.9866, 0.5731], ["O", 0.6331, 0.1277, 0.4288], ["O", 0.9417, 0.7502, 0.6226], ["O", 0.3842, 0.2056, 0.7814], ["O", 0.9941, 0.0586, 0.892], ["O", 0.7356, 0.2511, 0.9023], ["O", 0.9905, 0.2199, 0.5218], ["O", 0.796, 0.9337, 0.8536], ["Zn", 0.4429, 0.4113, 0.9167], ["Zn", 0.9627, 0.7015, 0.7428], ["Zn", 0.6222, 0.92, 0.5008], ["O", 0.4158, 0.5203, 0.7872], ["O", 0.2017, 0.3548, 0.5603], ["O", 0.311, 0.5028, 0.9507], ["O", 0.2739, 0.958, 0.9565], ["O", 0.0636, 0.4665, 0.6794], ["Zn", 0.7695, 0.5785, 0.801], ["O", 0.6509, 0.9267, 0.6945], ["O", 0.4751, 0.3017, 0.8683], ["O", 0.0003, 0.4786, 0.4803], ["Zn", 0.3836, 0.9839, 0.9144], ["O", 0.336, 0.9328, 0.7031], ["O", 0.5335, 0.3046, 0.5142], ["Zn", 0.2294, 0.4946, 0.7798], ["O", 0.3092, 0.0362, 0.8628], ["O", 0.1571, 0.6674, 0.7758], ["Zn", 0.7264, 0.0841, 0.6963], ["O", 0.469, 0.1021, 0.5796], ["O", 0.3129, 0.7745, 0.4641], ["O", 0.1345, 0.6333, 0.9836], ["O", 0.5433, 0.9662, 0.7824], ["Zn", 0.2267, 0.0475, 0.6819], ["O", 0.1197, 0.4648, 0.826], ["O", 0.3037, 0.6737, 0.6955], ["O", 0.0663, 0.8516, 0.7252], ["O", 0.4463, 0.8703, 0.6194], ["O", 0.2282, 0.9515, 0.7894], ["Zn", 0.2281, 0.1324, 0.7691], ["O", 0.6383, 0.1349, 0.9888]]}, "structure_after_r2scan": {"lattice_angstrom": [[10.88, 0.0, 0.0], [0.0, 10.88, 0.0], [0.0, 0.0, 32.254]], "sites_fractional": [["Si", 0.018, 0.0236, 0.4238], ["Si", 0.2242, 0.2325, 0.4237], ["Si", 0.0281, 0.515, 0.4313], ["Si", 0.2345, 0.7236, 0.4225], ["Si", 0.5263, 0.0184, 0.4177], ["Si", 0.7282, 0.2289, 0.4154], ["Si", 0.5167, 0.5336, 0.4169], ["Si", 0.7384, 0.674, 0.4421], ["Si", 0.1201, 0.3752, 0.3824], ["Si", 0.3727, 0.1278, 0.3823], ["Si", 0.1245, 0.874, 0.384], ["Si", 0.367, 0.6251, 0.3763], ["Si", 0.6225, 0.3803, 0.3786], ["Si", 0.8772, 0.1225, 0.3782], ["Si", 0.6267, 0.8765, 0.3764], ["Si", 0.8777, 0.6204, 0.3882], ["Si", 0.0, 0.252, 0.3375], ["Si", 0.2496, 0.9991, 0.3392], ["Si", 0.9964, 0.7487, 0.3411], ["Si", 0.2451, 0.4944, 0.3371], ["Si", 0.4967, 0.251, 0.3378], ["Si", 0.7508, 0.9989, 0.336], ["Si", 0.4992, 0.752, 0.3366], ["Si", 0.7555, 0.5032, 0.3391], ["Si", 0.125, 0.125, 0.2951], ["Si", 0.375, 0.375, 0.2951], ["Si", 0.125, 0.625, 0.2951], ["Si", 0.375, 0.875, 0.2951], ["Si", 0.625, 0.125, 0.2951], ["Si", 0.875, 0.375, 0.2951], ["Si", 0.625, 0.625, 0.2951], ["Si", 0.875, 0.875, 0.2951], ["Si", 0.0, 0.0, 0.253], ["Si", 0.25, 0.25, 0.253], ["Si", 0.0, 0.5, 0.253], ["Si", 0.25, 0.75, 0.253], ["Si", 0.5, 0.0, 0.253], ["Si", 0.75, 0.25, 0.253], ["Si", 0.5, 0.5, 0.253], ["Si", 0.75, 0.75, 0.253], ["Si", 0.125, 0.375, 0.2108], ["Si", 0.375, 0.125, 0.2108], ["Si", 0.125, 0.875, 0.2108], ["Si", 0.375, 0.625, 0.2108], ["Si", 0.625, 0.375, 0.2108], ["Si", 0.875, 0.125, 0.2108], ["Si", 0.625, 0.875, 0.2108], ["Si", 0.875, 0.625, 0.2108], ["Si", 0.0, 0.25, 0.1687], ["Si", 0.25, 0.0, 0.1687], ["Si", 0.0, 0.75, 0.1687], ["Si", 0.25, 0.5, 0.1687], ["Si", 0.5, 0.25, 0.1687], ["Si", 0.75, 0.0, 0.1687], ["Si", 0.5, 0.75, 0.1687], ["Si", 0.75, 0.5, 0.1687], ["Si", 0.125, 0.125, 0.1265], ["Si", 0.375, 0.375, 0.1265], ["Si", 0.125, 0.625, 0.1265], ["Si", 0.375, 0.875, 0.1265], ["Si", 0.625, 0.125, 0.1265], ["Si", 0.875, 0.375, 0.1265], ["Si", 0.625, 0.625, 0.1265], ["Si", 0.875, 0.875, 0.1265], ["Si", 0.0005, 0.9962, 0.0847], ["Si", 0.2524, 0.2513, 0.0829], ["Si", 0.0024, 0.497, 0.0827], ["Si", 0.2509, 0.7505, 0.0846], ["Si", 0.5025, 0.9961, 0.0828], ["Si", 0.7535, 0.2485, 0.0844], ["Si", 0.4997, 0.4977, 0.0845], ["Si", 0.7517, 0.751, 0.0824], ["Si", 0.1293, 0.375, 0.0383], ["Si", 0.3754, 0.1208, 0.0411], ["Si", 0.1262, 0.8732, 0.0422], ["Si", 0.3716, 0.6212, 0.043], ["Si", 0.6282, 0.3745, 0.0427], ["Si", 0.8817, 0.1248, 0.0427], ["Si", 0.626, 0.8721, 0.0372], ["Si", 0.8799, 0.6255, 0.0404], ["Si", 0.0239, 0.2267, 0.9989], ["Si", 0.2286, 0.0151, 0.9996], ["Si", 0.0287, 0.729, 0.9986], ["Si", 0.2364, 0.5219, 0.9964], ["Si", 0.5243, 0.2285, 0.0027], ["Si", 0.744, 0.0203, 0.9991], ["Si", 0.5116, 0.7189, 0.9998], ["Si", 0.7303, 0.5202, 0.0016], ["Zn", 0.2945, 0.7158, 0.6358], ["Zr", 0.8661, 0.5525, 0.529], ["O", 0.4843, 0.2652, 0.9553], ["O", 0.4836, 0.5448, 0.8873], ["O", 0.9576, 0.7163, 0.5302], ["O", 0.7787, 0.4759, 0.9562], ["Zn", 0.3811, 0.9014, 0.8169], ["O", 0.5579, 0.3367, 0.6014], ["O", 0.6373, 0.107, 0.8358], ["Zn", 0.1076, 0.3372, 0.5064], ["O", 0.2512, 0.2978, 0.4688], ["O", 0.9701, 0.2989, 0.7557], ["O", 0.2545, 0.3747, 0.7316], ["O", 0.7983, 0.0836, 0.753], ["O", 0.1279, 0.1217, 0.9881], ["O", 0.9895, 0.2293, 0.6241], ["Zn", 0.8178, 0.073, 0.8214], ["Zn", 0.8165, 0.2651, 0.6437], ["O", 0.6099, 0.2897, 0.7814], ["O", 0.2086, 0.0824, 0.625], ["Zn", 0.2309, 0.4872, 0.6826], ["Zn", 0.8828, 0.167, 0.9211], ["O", 0.8171, 0.8346, 0.7557], ["Zr", 0.7998, 0.5568, 0.9024], ["O", 0.9758, 0.7901, 0.9561], ["O", 0.8032, 0.994, 0.9523], ["O", 0.0332, 0.8192, 0.8617], ["O", 0.7607, 0.1677, 0.5949], ["Zr", 0.1124, 0.9941, 0.8473], ["Zn", 0.4391, 0.3429, 0.7557], ["Zn", 0.0928, 0.3035, 0.7153], ["O", 0.7483, 0.8013, 0.4696], ["O", 0.4248, 0.6056, 0.6038], ["Zn", 0.1665, 0.2601, 0.6138], ["Zr", 0.792, 0.8014, 0.6545], ["O", 0.4822, 0.8056, 0.8599], ["Zn", 0.3313, 0.195, 0.8427], ["Zn", 0.387, 0.3767, 0.4963], ["O", 0.4532, 0.7455, 0.9529], ["O", 0.6585, 0.6687, 0.645], ["O", 0.9791, 0.9922, 0.8003], ["O", 0.7084, 0.8628, 0.6021], ["O", 0.1484, 0.1732, 0.8248], ["O", 0.8578, 0.6444, 0.6919], ["O", 0.3935, 0.7434, 0.7779], ["O", 0.8857, 0.9755, 0.673], ["Zn", 0.791, 0.9964, 0.5744], ["O", 0.9192, 0.6468, 0.8025], ["O", 0.5199, 0.4365, 0.701], ["O", 0.1314, 0.6241, 0.4381], ["Zr", 0.2361, 0.7856, 0.7451], ["O", 0.3263, 0.5263, 0.5251], ["Zr", 0.3165, 0.9736, 0.5873], ["O", 0.2379, 0.9927, 0.5298], ["Zr", 0.6495, 0.2913, 0.8498], ["Zr", 0.9682, 0.5478, 0.6374], ["Zr", 0.0882, 0.621, 0.8421], ["O", 0.1262, 0.1223, 0.4371], ["Zr", 0.571, 0.7241, 0.5886], ["O", 0.7607, 0.4723, 0.7468], ["Zn", 0.4799, 0.8899, 0.6757], ["Zr", 0.633, 0.8066, 0.7596], ["O", 0.7513, 0.735, 0.9095], ["O", 0.9635, 0.2734, 0.9566], ["O", 0.6295, 0.6788, 0.806], ["Zn", 0.836, 0.1453, 0.4946], ["Zn", 0.3323, 0.9261, 0.487], ["O", 0.2058, 0.8264, 0.5983], ["O", 0.9541, 0.4763, 0.5786], ["Zn", 0.8854, 0.8181, 0.816], ["O", 0.2673, 0.6527, 0.8613], ["Zn", 0.6075, 0.9417, 0.8542], ["Zn", 0.6643, 0.3941, 0.4878], ["O", 0.1071, 0.104, 0.7206], ["O", 0.6209, 0.6189, 0.9895], ["O", 0.7075, 0.0474, 0.5226], ["Zr", 0.4535, 0.6316, 0.8332], ["Zn", 0.0706, 0.0497, 0.5273], ["Zn", 0.6868, 0.4537, 0.5901], ["O", 0.5876, 0.6714, 0.7211], ["Zr", 0.6889, 0.5337, 0.6924], ["O", 0.7892, 0.4487, 0.643], ["O", 0.1529, 0.5867, 0.6162], ["O", 0.7671, 0.3751, 0.5404], ["Zn", 0.0166, 0.2981, 0.8156], ["Zn", 0.4685, 0.3713, 0.6497], ["Zr", 0.9562, 0.9832, 0.7372], ["Zn", 0.9078, 0.8361, 0.4925], ["O", 0.5996, 0.6596, 0.4242], ["O", 0.2964, 0.3759, 0.6372], ["Zn", 0.9105, 0.287, 0.5691], ["Zr", 0.8946, 0.8764, 0.9095], ["O", 0.5105, 0.7821, 0.5305], ["Zn", 0.5422, 0.1186, 0.784], ["Zn", 0.5975, 0.14, 0.9263], ["Zr", 0.2777, 0.4936, 0.5833], ["Zn", 0.5841, 0.7916, 0.9155], ["O", 0.5522, 0.9765, 0.9133], ["O", 0.733, 0.2368, 0.6943], ["O", 0.9639, 0.9895, 0.4718], ["O", 0.7818, 0.2792, 0.4595], ["O", 0.7057, 0.6114, 0.5619], ["Zn", 0.0422, 0.7946, 0.5789], ["Zr", 0.7886, 0.2834, 0.7545], ["Zn", 0.9904, 0.0512, 0.6266], ["O", 0.4854, 0.9675, 0.4638], ["Zn", 0.4194, 0.6542, 0.4987], ["O", 0.8352, 0.2545, 0.8202], ["Zn", 0.3437, 0.6364, 0.9177], ["O", 0.757, 0.5584, 0.475], ["Zr", 0.5946, 0.1959, 0.5602], ["O", 0.9691, 0.575, 0.8874], ["O", 0.4909, 0.4988, 0.4656], ["Zn", 0.4322, 0.5911, 0.7328], ["O", 0.7251, 0.47, 0.8527], ["O", 0.9721, 0.9692, 0.5726], ["O", 0.6301, 0.1221, 0.4292], ["O", 0.9354, 0.7309, 0.6228], ["O", 0.3762, 0.1846, 0.781], ["O", 0.9839, 0.0417, 0.8914], ["O", 0.7278, 0.2345, 0.9022], ["O", 0.9873, 0.2047, 0.5217], ["O", 0.787, 0.9146, 0.8534], ["Zn", 0.4333, 0.3938, 0.9178], ["Zn", 0.9508, 0.6821, 0.7431], ["Zn", 0.6175, 0.901, 0.4991], ["O", 0.4083, 0.4999, 0.7871], ["O", 0.1933, 0.3392, 0.5602], ["O", 0.3051, 0.4902, 0.952], ["O", 0.2718, 0.9487, 0.958], ["O", 0.0542, 0.4466, 0.6795], ["Zn", 0.7614, 0.5568, 0.8008], ["O", 0.6429, 0.9047, 0.6952], ["O", 0.4647, 0.2837, 0.868], ["O", 0.999, 0.4679, 0.4797], ["Zn", 0.3781, 0.9659, 0.9148], ["O", 0.3253, 0.9115, 0.7028], ["O", 0.5338, 0.289, 0.5115], ["Zn", 0.2215, 0.4753, 0.7798], ["O", 0.3012, 0.0135, 0.8625], ["O", 0.1501, 0.6464, 0.7763], ["Zn", 0.7182, 0.0627, 0.6968], ["O", 0.4658, 0.0808, 0.5755], ["O", 0.3091, 0.7647, 0.4647], ["O", 0.1335, 0.6278, 0.9841], ["O", 0.5362, 0.944, 0.7845], ["Zn", 0.2217, 0.0331, 0.6815], ["O", 0.112, 0.4442, 0.8262], ["O", 0.2953, 0.6533, 0.6957], ["O", 0.0555, 0.829, 0.7262], ["O", 0.4408, 0.8538, 0.6194], ["O", 0.2188, 0.9304, 0.7892], ["Zn", 0.2198, 0.1101, 0.7693], ["O", 0.6352, 0.126, 0.9892]]}, "definitions": "The barrier for holes is the channel's valence edge less the insulator's, and that for electrons is the insulator's conduction edge less the channel's. By our own rule, the glass's valence edge passes over one filled level for every 20 anions, which in oxides usually puts it 0.2 to 0.7 eV under the highest, and with nitrogen can put it further. Its conduction edge passes over up to as many empty levels that are spread over fewer than ten atoms.", "run_times": ["r²SCAN and HSE06 on the channel's crystal in our DFT code (8 atoms): 26 s on 16 vCPUs (Intel Xeon).", "melt, quench and vibrations of the glass with PET-MAD, 6 runs (122 atoms): 2,888 to 3,012 s each on 4 vCPUs (AMD EPYC).", "r²SCAN relaxation of the glass in our DFT code, 6 runs (122 atoms): 126 to 508 s each on 16 vCPUs (AMD EPYC).", "levels of the glass in our DFT code, once with HSE06 and twice with dielectric-dependent PBE0, 6 runs (122 atoms): 383 to 909 s each on 16 vCPUs (AMD EPYC, Intel Xeon).", "melt and quench of the insulator on the channel with PET-MAD, 10 runs (242 atoms): 646 to 1,428 s each on 16 vCPUs (AMD EPYC, Intel Xeon).", "r²SCAN relaxation of the stack in our DFT code, 10 runs (242 atoms): 159 to 606 s each on 16 vCPUs (AMD EPYC, Intel Xeon)."]}